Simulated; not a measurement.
{"formula": "AgInSe2", "space_group": "I-42d", "property": "the band gap in LAK, TASK, mTASK or HLE17, semilocal stand-ins for a hybrid", "method": {"name": "a meta-GGA made for gaps, starting from the crystal as relaxed in r²SCAN+rVV10", "program": "VASP 6.6.1", "settings": {"functional": "mTASK"}, "run_in": "mTASK", "in_general": "Each meta-GGA is self-consistent on the ground state's structure and magnetic order, without spin–orbit coupling. In our tests against measured gaps, mean errors for s–p semiconductors and wide-gap insulators were: TASK +0.1 and −0.5 eV, mTASK +0.4 and +0.5, LAK −0.2 and −2.4, HLE17 −0.3 and −1.7, and r²SCAN −0.6 and −2.5. All were low for oxides with empty d shells, and TASK averaged −0.7 in oxides and fluorides. VASP gives the levels, and our own scripts find the band edges. Any check in GPAW calls Libxc through a wrapper of our own for LAK and HLE17, and makes some of its PAW files afresh."}, "values": {"band_gap_in_mTASK_in_eV": 1.29, "excess_of_the_least_direct_gap_over_the_band_gap_in_mTASK_in_eV": 0}, "structure": {"cell": {"a": 6.124, "c": 11.774}, "sites": [["Ag", "4a", 0, 0, 0], ["In", "4b", 0, 0, 0.5], ["Se", "8d", 0.2556, 0.25, 0.125]], "relaxed_in": "r²SCAN+rVV10", "starting_structure": "a measured one from the Crystallography Open Database"}, "notes_on_the_results": {"notes": ["Band gap in mTASK, by VASP, on the structure that r²SCAN+rVV10 gave: 1.29 eV, direct, at Γ.", "Band gap in r²SCAN+rVV10 itself, by our DFT code in the ground state: 0.36 eV, direct, at Γ."]}, "run_times": {"this_calculation": ["VASP, mTASK ground state and band-edge search (8 atoms, 5×5×5 k-mesh): 3.9 min on 16 vCPUs (AMD EPYC)."]}}